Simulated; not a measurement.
{"formula": "C14H8O2", "space_group": "P2_1/c", "property": "spin–orbit splittings at the band edges", "method": {"name": "r²SCAN with spin–orbit coupling", "program": "dft", "known_error": "In our tests on 11 semiconductors with no atom heavier than tellurium, r²SCAN's split-off energies were typically 5% under the measured ones (in Carrier and Wei, arXiv:cond-mat/0403409), while its gaps are usually too narrow, and its spin splittings have had only one test against measurement (Sakano et al., arXiv:1205.3005)."}, "notes": ["The bands, and so the gap, were made self-consistent with spin–orbit coupling, with no atom moved.", "The crystal has an inversion, which with time reversal keeps every level twofold, so no band's spins are split.", "Coordinates of k are in the reciprocal axes of the conventional cell.", "The remaining notes are on the crystal's structure and ground state.", "In a crystal of molecules, the gap in r²SCAN+rVV10 was typically 35 to 45% narrower than by G₀W₀ in our tests."], "values": {"r²SCAN_gap_without_the_coupling_eV": 2.1, "r²SCAN_gap_with_the_coupling_eV": 2.1, "valence_top_at": "zone-boundary point k = (0.5, 0, 0)", "conduction_bottom_at": "near k = (0, 0.46, 0)", "valence_spin_splitting_meV": 0, "valence_spin_splitting_coefficient_α_eV_Å": 0, "conduction_spin_splitting_meV": 0, "conduction_spin_splitting_coefficient_α_eV_Å": 0}, "structure": {"cell": {"a": 8.788, "b": 3.775, "c": 15.507, "beta": 121.78}, "sites": [["C", "4e", 0.0134, 0.2288, 0.1116], ["C", "4e", 0.0572, 0.5615, 0.484], ["C", "4e", 0.1175, 0.6553, 0.865], ["C", "4e", 0.1968, 0.2299, 0.6737], ["C", "4e", 0.243, 0.5119, 0.55], ["C", "4e", 0.2922, 0.7101, 0.9307], ["C", "4e", 0.3124, 0.1513, 0.1427], ["H", "4e", 0.0772, 0.5221, 0.7944], ["H", "4e", 0.2518, 0.0995, 0.7466], ["H", "4e", 0.3976, 0.6312, 0.9185], ["H", "4e", 0.4559, 0.1882, 0.1909], ["O", "4e", 0.3607, 0.6285, 0.5228]], "relaxed_in": "r²SCAN+rVV10", "starting_structure": "a measured one from the Crystallography Open Database"}, "ground_state": {"method": "r²SCAN+rVV10", "program": "dft", "energy_above_hull_meV_per_atom": 253, "magnetic_order": "none"}, "notes_on_the_results": {"notes": ["Without the coupling, neither edge is a threefold level that lies clear of the other bands, so no split-off energy is given.", "The remaining notes are on the crystal's structure and ground state.", "Its volume ends 8% smaller than in the measured structure from which it began. The calculation leaves out thermal and zero-point expansion.", "Another structure of this formula, one from the Materials Project in space group P2_1/c too, made of separate C₁₄H₈O₂ molecules whose atoms are bonded differently, lies 43 meV per atom below the crystal."]}, "run_times": {"this_property": ["r²SCAN single point, 2 runs (48 atoms): 7 s (24 k-points) and 8 s (84 k-points) on 16 vCPUs (AMD EPYC).", "r²SCAN single point with band energies, 2 runs (48 atoms, 24 k-points): 10 s (bands at 31 k-points) and 15 s (bands at 73 k-points) on 16 vCPUs (AMD EPYC).", "r²SCAN+SOC single point with band energies (48 atoms, 24 k-points, with a search for the band edges over many further k-points): 13 s on 16 vCPUs (AMD EPYC).", "Together these used 14 vCPU-minutes."]}}